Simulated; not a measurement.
{"formula": "Hf2CoIrBi2", "space_group": "Pm", "property": "Mössbauer parameters", "of": {"nucleus": "193Ir"}, "method": {"name": "r²SCAN", "program": "dft", "known_error": "These runs use's own PAW data, which differ from the ground state's."}, "notes": ["Spin–orbit coupling is left out, which can move the gradients at and beside Hf, Ir and Bi. In our tests it moved some heavy elements' by next to nothing, and Bi's in Bi₂Se₃ by over half.", "The remaining notes are on the crystal's structure and ground state.", "r²SCAN puts the magnetic metals Cr, Fe and Co too low in energy beside many of their compounds, so one that has been made can seem unstable, most of all where that element is among its competing phases.", "Without spin–orbit coupling, the gap in r²SCAN of a compound of Pb, Bi or Po can be far wider than the real one, as it is in PbTe and Bi₂Te₃."], "caution": "The crystal's structure or ground state is in some doubt; see the notes after the results.", "structure": {"cell": {"a": 7.716, "b": 4.445, "c": 14.752, "beta": 99.87}, "sites": [["Hf", "1a", 0, 0, 0], ["Hf", "1a", 0.2455, 0, 0.7489], ["Hf", "1a", 0.4942, 0, 0.4927], ["Hf", "1a", 0.752, 0, 0.2505], ["Hf", "1b", 0.2485, 0.5, 0.2512], ["Hf", "1b", 0.4964, 0.5, 0.0004], ["Hf", "1b", 0.7483, 0.5, 0.7484], ["Hf", "1b", 0.9981, 0.5, 0.4925], ["Co", "1a", 0.0628, 0, 0.1884], ["Co", "1a", 0.3088, 0, 0.9377], ["Co", "1a", 0.8112, 0, 0.4326], ["Co", "1b", 0.3088, 0.5, 0.4322], ["Ir", "1a", 0.5583, 0, 0.6836], ["Ir", "1b", 0.0594, 0.5, 0.684], ["Ir", "1b", 0.5617, 0.5, 0.1876], ["Ir", "1b", 0.8113, 0.5, 0.9377], ["Bi", "1a", 0.1233, 0, 0.372], ["Bi", "1a", 0.3614, 0, 0.1215], ["Bi", "1a", 0.6107, 0, 0.8754], ["Bi", "1a", 0.869, 0, 0.6139], ["Bi", "1b", 0.1344, 0.5, 0.8771], ["Bi", "1b", 0.3693, 0.5, 0.6142], ["Bi", "1b", 0.6257, 0.5, 0.3785], ["Bi", "1b", 0.887, 0.5, 0.1294]], "relaxed_in": "r²SCAN", "starting_structure": "a calculated one from the Open Quantum Materials Database"}, "values": {"sites": {"Ir1": {"isomer_shift_mm_per_s": 0.44, "quadrupole_splitting_mm_per_s": 0.46, "Vzz_1e21_V_per_m2": 2.97, "asymmetry": 0.12, "Vzz_axis": "along c (along its bonds to Bi and Hf)"}, "Ir2": {"isomer_shift_mm_per_s": 0.5, "quadrupole_splitting_mm_per_s": 0.57, "Vzz_1e21_V_per_m2": 3.71, "asymmetry": 0.0, "Vzz_axis": "along its bonds to Bi and Hf"}, "Ir3": {"isomer_shift_mm_per_s": 0.53, "quadrupole_splitting_mm_per_s": 0.09, "Vzz_1e21_V_per_m2": 0.54, "asymmetry": 0.38, "Vzz_axis": "at 78° to its shortest bond (to Hf)"}, "Ir4": {"isomer_shift_mm_per_s": 0.51, "quadrupole_splitting_mm_per_s": -0.18, "Vzz_1e21_V_per_m2": -1.16, "asymmetry": 0.35, "Vzz_axis": "along b"}}, "mean_isomer_shift_mm_per_s": 0.49}, "ground_state": {"method": "r²SCAN", "program": "dft", "energy_above_hull_meV_per_atom": 13, "magnetic_order": "none"}, "notes_on_the_results": {"notes": ["The parameters are for atoms at rest. Velocities are for the γ ray of 73 keV. The splitting has the sign of eQVzz, for the ground level's tabulated quadrupole moment Q of +751 mb (Stone, IAEA, INDC(NDS)-0833, 2021). A site's number counts its element's sites in the structure's order.", "By Löwdin's projections in the DFT code, Ir1's d orbitals hold 8.17 electrons, and dxy + dx²−y² − (dxz + dyz)/2 − dz² is +0.03, with z along the axis of Vzz; Ir2's d orbitals hold 8.16 electrons, and dxy + dx²−y² − (dxz + dyz)/2 − dz² is +0.02, with z along the axis of Vzz; Ir4's d orbitals hold 8.16 electrons, and dxy + dx²−y² − (dxz + dyz)/2 − dz² is 0.00, with z along the axis of Vzz. These counts move charge from anions to cations, so they compare only between sites with like neighbours, and to about 0.03 electron. A positive imbalance makes Vzz more positive, but uneven p orbitals, which aren't counted, often outweigh it.", "The isomer shift is against Ir metal, from the density at the nucleus by a straight line that is fitted to the measured shifts of 7 sites. So few sites make the known error itself unsure, and five of them are complex ions, which we calculated in salts of our own choice.", "The remaining notes are on the crystal's structure and ground state.", "The ground state's band edges weren't searched for again with spin–orbit coupling, so its gap with that may be too wide."]}, "run_times": {"this_property": ["r²SCAN single point with electric field gradients (24 atoms, 84 k-points): 3.5 min on 4 vCPUs (Intel Xeon).", "r²SCAN single point (24 atoms, 84 k-points): 2.8 min on 16 vCPUs (Intel Xeon).", "Together these used 59 vCPU-minutes."]}}